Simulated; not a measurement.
{"formula": "Cs2Ba3I8", "space_group": "C2/m", "property": "electric field gradients and quadrupole couplings", "method": {"name": "r²SCAN+rVV10", "program": "dft", "known_error": "In our tests on 74 crystals, 83 quadrupole couplings of various elements lay typically 10% from the measured ones, and within 25% four times in five, though small ones can be far off."}, "notes": ["The gradients are for atoms at rest. Vzz is the tensor's principal value of largest size. A coupling is the size of eQVzz/h, for the isotope's tabulated quadrupole moment Q (Stone, IAEA, INDC(NDS)-0833, 2021). A site's number counts its element's sites in the structure's order.", "Spin–orbit coupling is left out, which can move the gradients at and beside I. In our tests it moved some heavy elements' by next to nothing, and Bi's in Bi₂Se₃ by over half.", "The remaining notes are on the crystal's structure and ground state.", "The gap of a halide in r²SCAN+rVV10 is typically 25 to 35% too narrow, by our tests.", "With spin–orbit coupling a gap in r²SCAN+rVV10 is usually too narrow, so it needn't be nearer the real one than the gap without."], "values": {"sites": {"Cs": {"Vzz_1e21_V_per_m2": -1.86, "asymmetry": 0.08, "isotope": "133Cs", "quadrupole_coupling_size_MHz": 0.154, "highest_NQR_line_MHz": 0.033}, "Ba1": {"Vzz_1e21_V_per_m2": 3.84, "asymmetry": 0.78, "isotope": "137Ba", "quadrupole_coupling_size_MHz": 21.9, "highest_NQR_line_MHz": 12.0}, "Ba2": {"Vzz_1e21_V_per_m2": 2.91, "asymmetry": 0.09, "isotope": "137Ba", "quadrupole_coupling_size_MHz": 16.6, "highest_NQR_line_MHz": 8.32}, "I1": {"Vzz_1e21_V_per_m2": -3.6, "asymmetry": 0.08, "Vzz_axis": "at 84° to its shortest bond (to Ba)", "isotope": "127I", "quadrupole_coupling_size_MHz": 59.9, "highest_NQR_line_MHz": 17.9}, "I2": {"Vzz_1e21_V_per_m2": -6.56, "asymmetry": 0.15, "Vzz_axis": "at 84° to its shortest bond (to Ba)", "isotope": "127I", "quadrupole_coupling_size_MHz": 109, "highest_NQR_line_MHz": 32.6}, "I3": {"Vzz_1e21_V_per_m2": -4.26, "asymmetry": 0.52, "Vzz_axis": "at 86° to its shortest bond (to Ba)", "isotope": "127I", "quadrupole_coupling_size_MHz": 70.9, "highest_NQR_line_MHz": 20.3}}}, "structure": {"cell": {"a": 18.225, "b": 10.208, "c": 8.712, "beta": 109.38}, "sites": [["Cs", "4i", 0.2694, 0, 0.8358], ["Ba", "2a", 0, 0, 0], ["Ba", "4h", 0, 0.2596, 0.5], ["I", "4i", 0.1065, 0, 0.4114], ["I", "4i", 0.3762, 0, 0.5283], ["I", "8j", 0.1126, 0.2289, 0.9005]], "relaxed_in": "r²SCAN+rVV10", "starting_structure": "a calculated one from the Alexandria database"}, "ground_state": {"method": "r²SCAN+rVV10", "program": "dft", "energy_above_hull_meV_per_atom": 106, "magnetic_order": "none"}, "notes_on_the_results": {"notes": ["By Löwdin's projections, I1's p orbital along the axis of Vzz holds 1.82 electrons, and the two across it 1.79 each on average; I2's p orbital along the axis of Vzz holds 1.87 electrons, and the two across it 1.79 each on average; I3's p orbital along the axis of Vzz holds 1.83 electrons, and the two across it 1.79 each on average. These counts move charge from anions to cations, so they compare only between sites with like neighbours, and to about 0.03 electron. In our tests an imbalance of under 0.2 electron followed the gradient poorly."]}, "run_times": {"this_property": ["r²SCAN+rVV10 single point with electric field gradients (13 atoms, 60 k-points): 18 s on 16 vCPUs (Intel Xeon).", "r²SCAN+rVV10 single point (13 atoms, 60 k-points): 33 s on 16 vCPUs (Intel Xeon).", "Together these used 14 vCPU-minutes."]}}